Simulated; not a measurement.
{"formula": "La3CO2", "space_group": "Immm", "property": "Bader charges", "method": {"name": "r²SCAN, with Bader's analysis of the density", "program": "our DFT code", "known_error": "In our tests on over 100 crystals, our DFT code's and VASP's mean charges of an element differed by 0.01 e in the median, and by about 0.3 e at most, in perchlorates, where our DFT code's match a calculation with all the electrons."}, "notes": ["Sites are numbered by element in the order of the structure's list, and are given only where an element's atoms differ by 0.05 e or more.", "A Bader charge is not an oxidation state: in a salt it's usually smaller, and in an alloy it also counts how the atoms share the space.", "Our own script averages the atoms' charges, and gives any maximum of the density on a bond between two like atoms of a non-metal or metalloid to those atoms.", "Electrons between the atoms, as in an electride, count as an atom's unless the density has a maximum there."], "structure": {"cell": {"a": 3.755, "b": 5.273, "c": 11.154}, "sites": [["La", "2a", 0, 0, 0], ["La", "4i", 0, 0, 0.3343], ["C", "2d", 0.5, 0, 0.5], ["O", "4j", 0.5, 0, 0.1612]], "relaxed_in": "r²SCAN", "starting_structure": "a calculated one from the Alexandria database"}, "values": {"mean_charges_e": {"La": 1.65, "C": -2.03, "O": -1.46}, "charges_of_unlike_sites_e": {"La1": 1.7, "La2": 1.63}, "mean_basin_volumes_Å3": {"La": 20.8, "C": 18.9, "O": 14.5}}, "ground_state": {"method": "r²SCAN", "program": "our DFT code", "energy_above_hull_meV_per_atom": 0, "magnetic_order": "none"}, "run_times": {"this_property": ["Our DFT code, r²SCAN single point with Bader charges (6 atoms, 960 k-points): 17 s on 4 vCPUs (AMD EPYC)."]}}